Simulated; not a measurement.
{"formula": "Mg2HfPt3", "space_group": "P-3m1", "property": "relaxed structure and formation energy", "method": {"name": "r²SCAN", "program": "our DFT code", "known_error": "On alloys and other crystals with few anions or none in our tests, it missed measured formation enthalpies by 0.05 eV per atom and volumes by 1.5% on average. Its competing phases and elements may have used any of our builds. Put on one zero, their energies agreed within 0.13 meV per atom in nine of ten, but about one magnetic run in fifty ended in another state."}, "notes": ["A learned potential took the relaxation's first steps, and DFT finished it. No distortion of lower symmetry was looked for, except any that an order of spins or orbitals brings, so the crystal may be unstable against one.", "In our tests the cohesive energies of 22 transition metals missed by 0.4 eV per atom on average, and a compound carries its elements' errors in proportion.", "The states at the Fermi level are averaged over about 0.1 eV.", "A label such as Mg1 counts that element's sites, in the structure's order.", "The formation energy is relative to hcp Mg, hcp Hf and fcc Pt.", "Our list of phases has no other structure of this formula, so none was compared."], "structure": {"cell": {"a": 4.561, "c": 11.085}, "sites": [["Mg", "1a", 0, 0, 0], ["Mg", "1b", 0, 0, 0.5], ["Mg", "2d", "1/3", "2/3", 0.158], ["Hf", "2d", "1/3", "2/3", 0.6689], ["Pt", "2c", 0, 0, 0.2514], ["Pt", "2d", "1/3", "2/3", 0.4117], ["Pt", "2d", "1/3", "2/3", 0.9122]], "relaxed_in": "r²SCAN", "before_relaxation": {"source": "a calculated one from the Alexandria database", "space_group": "P-3m1", "cell": {"a": 4.581, "c": 11.188}, "sites": [["Mg", "1a", 0, 0, 0], ["Mg", "1b", 0, 0, 0.5], ["Mg", "2d", "1/3", "2/3", 0.1583], ["Hf", "2d", "1/3", "2/3", 0.6696], ["Pt", "2c", 0, 0, 0.25], ["Pt", "2d", "1/3", "2/3", 0.414], ["Pt", "2d", "1/3", "2/3", 0.9121]]}}, "values": {"formation_energy_eV_per_atom": -0.998, "energy_above_hull_meV_per_atom": 24, "cohesive_energy_eV_per_atom": 5.47, "band_gap_eV": 0.0, "states_at_fermi_level_per_eV_per_atom": 0.43, "unenhanced_sommerfeld_coefficient_mJ_per_K2_per_mol_of_atoms": 1.02, "density_g_per_cm3": 13.51, "volume_Å3_per_atom": 16.64, "magnetic_order": "none", "formation_energy_with_spin_orbit_eV_per_atom": -0.967, "band_gap_with_spin_orbit_eV": 0.0, "states_at_fermi_level_with_spin_orbit_per_eV_per_atom": 0.43, "dimensions_of_bonding": 3, "is_polar": false, "nearest_neighbours_Å": {"Hf–Pt": 2.7, "Mg–Pt": 2.72}, "neighbours": {"Mg1": "8 Pt (2 at 2.79 and 6 at 2.81 Å) and 6 Mg at 3.16 Å", "Mg2": "8 Pt (2 at 2.76 and 6 at 2.81 Å) and 6 Hf at 3.23 Å", "Mg3": "8 Pt at 2.72 to 2.83 Å, 3 Mg at 3.16 Å and 3 Hf at 3.26 Å", "Hf": "8 Pt (1 at 2.70, 6 at 2.78 and 1 at 2.85 Å) and 6 Mg (3 at 3.23 and 3 at 3.26 Å)", "Pt1": "5 Mg (1 at 2.76, 1 at 2.79 and 3 at 2.83 Å), 3 Hf at 2.78 Å and 6 Pt (3 at 3.18 and 3 at 3.20 Å)", "Pt2": "4 Hf (3 at 2.78 and 1 at 2.85 Å), 4 Mg at 2.81 Å and 6 Pt (3 at 3.18 and 3 at 3.28 Å)", "Pt3": "1 Hf at 2.70 Å, 7 Mg (1 at 2.72, 3 at 2.75 and 3 at 2.81 Å) and 6 Pt (3 at 3.20 and 3 at 3.27 Å)"}, "lowest_mixture_of_other_formulas": [{"formula": "Mg3HfPt4", "space_group": "Pmma", "share_of_atoms": 0.889, "formation_energy_eV_per_atom": -0.997, "structure_is_from": "Alexandria"}, {"formula": "HfPt", "space_group": "Cmcm", "share_of_atoms": 0.111, "formation_energy_eV_per_atom": -1.221, "structure_is_from": "the Materials Project"}], "energy_above_that_mixture_meV_per_atom": 24}, "notes_on_the_results": {"notes": ["The values with spin–orbit coupling rest on a further run, with no atom moved. All the others leave it out. In our tests on six compounds, our DFT code and VASP differed by 0.01 eV per atom on average in the coupling's effect on the formation energy. The coupling's change in the states at the Fermi level is only rough, above all near a band's edge, since its tetrahedra aren't corrected for the bands' curvature.", "The hull is built from a list of measured and predicted phases of these elements, in the same method. Most of those were relaxed by a learned potential and then loosely by DFT, which in a few left the potential's cell as it was. Where a further search of such a phase's structure and magnetic order ended lower and lowers the hull, that result counts.", "The relaxed crystal is itself among the listed phases, one from Alexandria.", "No lower state came from starting with parallel spins."]}, "run_times": {"relaxation_and_ground_state": ["The learned potential PET-MAD, first guess at the structure, which DFT may not use (12 atoms): 15 s on 4 vCPUs (AMD EPYC).", "Our DFT code, r²SCAN single point, 5 runs (12 atoms): from 13 s (243 k-points, light settings) to 25 s (243 k-points, spin-polarised, light settings) on 4 vCPUs (AMD EPYC), summing to 99 s.", "Our DFT code, r²SCAN relaxation (12 atoms, 243 k-points, 5 steps): 12 s on 16 vCPUs (AMD EPYC).", "Our DFT code, r²SCAN single point with band energies (12 atoms, 243 k-points, bands at 139 k-points): 13 s on 16 vCPUs (AMD EPYC).", "Our DFT code, r²SCAN single point with density of states (12 atoms, 144 k-points, 1,152-point k-mesh for the density of states): 11 s on 16 vCPUs (AMD EPYC).", "Our DFT code, r²SCAN+SOC single point with density of states (12 atoms, 144 k-points, 1,152-point k-mesh for the density of states): 30 s on 16 vCPUs (AMD EPYC).", "Together these used 25 vCPU-minutes."]}}